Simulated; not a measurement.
{"series": "Ions by the loss of Cl from GaClₙ(PH3), in the gas", "what_changes": "the number of Cl ligands, n", "about": "These values are gathered from the members' own records, and the series may have further members that aren't given here. A pair of members is compared in the methods that have both. The methods disagree on it if two put it in opposite orders, each by more than any stated margin, and it's otherwise too close to tell if one is within that margin. Signs are counted likewise. A percentage is null where the mean size is within the margin. Agreement between methods doesn't show that they're right.", "quantities": [{"quantity": "the threshold at 0 K of dissociative attachment, with the electron on what is lost, in eV"}, {"quantity": "the threshold at 0 K of dissociative ionisation, in eV", "methods_and_checks": ["A threshold is the least energy that an electron has to bring for the parts at rest, with no barrier or resonance calculated, and a negative one means that the step gives out energy. Single points in PySCF, in a triple-zeta basis with diffuse functions (quadruple zeta for CCSD(T)), on ωB97X-D3(BJ) structures, with a shared spin–orbit shift and, unless the value is vertical, zero-point energy. A member may never have been made. Each ion has the lowest form that any start reached. Other isomers weren't searched for, and may lie lower. The check that follows covers only the members that are marked as within it. On 16 measured thresholds of dissociative ionisation (of halomethanes, three hydrides and three carbonyls), ωB97M-V is off by a mean of 0.25 eV (2.1%), which passes the limit of 3% that was set beforehand, as do its trends."], "members": [{"member": "e⁻ + GaCl(PH3) → Ga(PH3)⁺ + Cl + 2 e⁻", "ωB97M-V": 10.02, "PBE0-D3(BJ)": 10.0, "r²SCAN-D4": 10.16, "B2GP-PLYP-D3(BJ)": 9.96, "CCSD(T)": 10.01}, {"member": "e⁻ + GaCl2(PH3) → GaCl(PH3)⁺ + Cl + 2 e⁻", "ωB97M-V": 10.63, "PBE0-D3(BJ)": 10.6, "r²SCAN-D4": 10.7, "B2GP-PLYP-D3(BJ)": 10.55, "CCSD(T)": 10.64}, {"member": "e⁻ + GaCl3(PH3) → GaCl2(PH3)⁺ + Cl + 2 e⁻", "ωB97M-V": 11.06, "PBE0-D3(BJ)": 11.0, "r²SCAN-D4": 11.08, "B2GP-PLYP-D3(BJ)": 11.01, "CCSD(T)": 11.06}], "agreement": {"margin": 0.05, "all methods": {"on_each_member's_sign": {"agree": 3, "disagree": 0}, "on_each_pair's_order": {"agree": 3, "disagree": 0}}, "PBE0-D3(BJ) against ωB97M-V": {"on_each_member's_sign": {"agree": 3, "disagree": 0}, "on_each_pair's_order": {"agree": 3, "disagree": 0}, "mean_difference": -0.0367, "mean_absolute_difference_as_percent_of_the_mean_size": 0.3, "mean_absolute_difference_in_changes_between_members_as_percent_of_their_mean_size": 3.8}, "r²SCAN-D4 against ωB97M-V": {"on_each_member's_sign": {"agree": 3, "disagree": 0}, "on_each_pair's_order": {"agree": 3, "disagree": 0}, "mean_difference": 0.0767, "mean_absolute_difference_as_percent_of_the_mean_size": 0.7, "mean_absolute_difference_in_changes_between_members_as_percent_of_their_mean_size": 11.5}, "B2GP-PLYP-D3(BJ) against ωB97M-V": {"on_each_member's_sign": {"agree": 3, "disagree": 0}, "on_each_pair's_order": {"agree": 3, "disagree": 0}, "mean_difference": -0.0633, "mean_absolute_difference_as_percent_of_the_mean_size": 0.6, "mean_absolute_difference_in_changes_between_members_as_percent_of_their_mean_size": 2.9}, "CCSD(T) against ωB97M-V": {"on_each_member's_sign": {"agree": 3, "disagree": 0}, "on_each_pair's_order": {"agree": 3, "disagree": 0}, "mean_difference": 0.0, "mean_absolute_difference_as_percent_of_the_mean_size": 0.1, "mean_absolute_difference_in_changes_between_members_as_percent_of_their_mean_size": 1.9}}}, {"quantity": "the threshold at 0 K of dissociative attachment, with the electron on what remains, in eV"}]}